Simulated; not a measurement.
{"formula": "YMgAl2", "space_group": "P4/mmm", "property": "plasma frequency and Fermi velocity", "method": {"name": "r²SCAN", "program": "The DFT code and BoltzTraP2 26.3.1", "known_error": "In our tests on 28 metals, its plasma frequencies missed the measured ones by 13% in the median and were mostly too high, most of all in the magnets Fe and FeSn, at 1.7 and 2.6 times the measured."}, "notes": ["BoltzTraP2 interpolated the bands from 231 irreducible k-points. The sums over the Fermi surface are at 300 K, without spin–orbit coupling. The plasma frequency is Drude's, unscreened. All electrons are taken to have one mean free path λ, which isn't calculated. Correlations that make electrons heavier are left out."], "structure": {"cell": {"a": 4.391, "c": 4.321}, "sites": [["Y", "1a", 0, 0, 0], ["Mg", "1c", 0.5, 0.5, 0], ["Al", "2e", 0, 0.5, 0.5]], "relaxed_in": "r²SCAN", "starting_structure": "a calculated one from the Alexandria database"}, "values": {"plasma_frequency_eV": 4.97, "rms_fermi_velocity_1e5_m_per_s": 8.32, "resistivity_times_mean_free_path_1e-16_ohm_m2": 17.3, "lowest_plasma_frequency_eV": 4.92, "highest_plasma_frequency_eV": 5.06, "resistivity_times_mean_free_path_along_best_axis_1e-16_ohm_m2": 16.3, "resistivity_times_mean_free_path_along_worst_axis_1e-16_ohm_m2": 17.9}, "ground_state": {"method": "r²SCAN", "program": "dft", "energy_above_hull_meV_per_atom": 79, "magnetic_order": "none"}, "notes_on_the_results": {"notes": ["The plasma frequency is 4.92 eV in the ab plane and 5.06 along c, with a root mean square of 4.97. On their own k-mesh, these sums have 0.28 states per eV and atom at the Fermi level.", "The resistivity times λ is 17.9 × 10⁻¹⁶ Ω m² in the ab plane and 16.3 along c, with a harmonic mean of 17.3."]}, "run_times": {"this_property": ["r²SCAN single point with band energies, 3 runs (4 atoms, 588 k-points): from 8 s (bands at 100 k-points) to 9 s (bands at 320 k-points) on 4 vCPUs (AMD EPYC), summing to 26 s.", "BoltzTraP2, band interpolation and Boltzmann transport, 2 runs (4 atoms, 3 bands): 8 s (100 irreducible k-points) and 8 s (231 irreducible k-points) on 4 vCPUs (Intel Xeon).", "Together these used 2.8 vCPU-minutes."]}}